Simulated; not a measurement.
{"formula": "Ti5TaC5", "space_group": "C2/m", "property": "surface energy and work function", "of": {"face": "(2 0 -1)", "terminations": ["Ti3C2, with Ti at 2.06 Å beneath it as cut", "Ti, with TaC3 at 0.11 Å beneath it as cut"]}, "method": {"name": "r²SCAN on a slab", "program": "dft", "known_error": "In our r²SCAN tests, work functions were 0.2 eV too low on average and up to 0.7 (37 faces of 16 crystals), and five elements' mean surface energies within 21% of measurement; compounds' are untested."}, "notes": ["The surface stress is rough: in our test on one face of a metal, it went from 0.8 to 1.9 N/m with the mesh and the thickness.", "The cut breaks 28.2 Ti–Ti (2.96 to 3.22 Å), 14.1 Ti–C (2.05 to 2.21 Å), 14.1 Ti–Ta (3.04 to 3.08 Å) and 3.5 Ta–C (2.20 Å) bonds per nm², for the two new faces together.", "The slab's two sides differ, so its energy and stress are their means, and any pair of numbers is in the order of the terminations.", "The slab is bare and stoichiometric. A learned potential (PET-OMat) chose its cut and starting positions, from which r²SCAN relaxed it, with its middle held. A reconstruction may have been missed, and no other thickness was tried.", "The values leave out spin–orbit coupling."], "values": {"mean_surface_energy_J_per_m2": 2.05, "work_function_eV": [3.88, 3.8], "mean_tensile_surface_stress_averaged_over_directions_N_per_m": 3.6, "outer_atoms_move_out_from_slab_middle_A": [{"C": 0.07, "Ti": -0.1}, {"Ti": -0.09}]}, "structure": {"cell": {"a": 9.733, "b": 4.349, "c": 6.159, "beta": 108.47}, "sites": [["Ti", "2a", 0, 0, 0], ["Ti", "4i", 0.3218, 0, 0.1693], ["Ti", "4i", 0.3289, 0, 0.6536], ["Ta", "2c", 0, 0, 0.5], ["C", "2d", 0, 0.5, 0.5], ["C", "4i", 0.1675, 0, 0.3305], ["C", "4i", 0.1679, 0, 0.8382]], "relaxed_in": "r²SCAN", "starting_structure": "a calculated one from the Alexandria database", "slab": {"atoms": 33, "thickness_A": 13.1, "surface_cell": {"a": 4.35, "b": 6.88, "gamma": 71.6}}}, "ground_state": {"method": "r²SCAN", "program": "dft", "energy_above_hull_meV_per_atom": 26, "magnetic_order": "none"}, "run_times": {"this_property": ["The learned potential PET-OMat, first guess at the structure, which DFT may not use (11 atoms): 13 s on 4 vCPUs (AMD EPYC).", "The learned potential PET-OMat, screening and relaxations of candidate slabs, 3 runs (at most 112 atoms): from 38 s (1 face) to 2.8 min (15 faces) on 16 vCPUs, summing to 4.3 min.", "r²SCAN relaxation in a fixed cell, 4 runs (cell with vacuum): from 36 s (33 atoms, 81 k-points, 5 steps) to 61 s (44 atoms, 36 k-points, 7 steps) on 16 vCPUs, summing to 3.4 min.", "r²SCAN single point, 3 runs: from 67 s (11 atoms, 1,620 k-points) to 3.0 min (11 atoms, 1,560 k-points) on 4 vCPUs, summing to 6.4 min.", "r²SCAN single point, 5 runs: from 14 s (11 atoms, 2,028 k-points) to 50 s (33 atoms, 104 k-points, cell with vacuum) on 16 vCPUs, summing to 2.9 min.", "Together these used 3.2 vCPU-hours.", "These runs were for 4 cuts of its faces together."]}}